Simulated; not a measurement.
{"subject": "Segregation of W in place of Ru to the coincidence interface of RuAl(110) with Ta-terminated WC-type TaN(0001)", "series": ["Guests in place of Ru at the coincidence interface of RuAl(110) with Ta-terminated WC-type TaN(0001), in which the guest changes", "W in place of Ru at the interfaces of RuAl (CsCl type), in which the other material or the faces that meet changes"], "method": "Plane-wave PAW r²SCAN, at a cutoff of 510 eV, with no spin–orbit coupling, zero-point energy or entropy. The periodic cell has 284 sites and one guest for every 1.51 nm² of the interface, 10.3 Å from its images. Its size is fixed, and its second interface, whose atoms are held, is 13.0 Å away across the RuAl. The learned potential PET-MAD proposed forms at the interface from 58 starts. r²SCAN relaxed 8 of those forms, mostly the likeliest to be lowest. The perfect crystal, in a cell of 128 sites, was searched likewise. Throughout, the perfect crystal included, the guest replaces one Ru atom. It may prefer another sort of site, which isn't compared here. A guest beside a vacancy wasn't tried, and a large one may lie lower there. Nor was it tried on the sites of the TaN or inside that, where it may lie lower. Relaxations ran to 0.015 eV/Å, looser than the program's default, on 3 k-points with a Gaussian smearing of 0.25 eV. Each energy is a single point on 18 k-points, at a smearing of 0.15 eV, with a search for lower electronic states, extrapolated to no smearing. In those the program solves a few k-points and interpolates to the rest, which isn't its default, and the search's trials take a coarser mesh. The other cells' meshes are about as dense. The other methods are such single points on r²SCAN's lowest structures, scaled to their own volume of RuAl: PBEsol (480 eV, lengths × 0.9975) and RPBE (480 eV, lengths × 1.0131). Neighbours are an element's atoms up to 1.25 times as far as its nearest. A segregation energy is a form's energy less that of the guest's lowest form in the perfect crystal, so a negative one means that the interface binds it. Whether the guest would dissolve or precipitate isn't tested.", "known_errors": "In our tests on 6 cases at interfaces, twice the area moved the lowest segregation energy by 0.04 eV on average (8% of the mean size, and at most 0.11 eV), and the change in the work of separation by 0.07 eV on average (8% of the mean size, and at most 0.18 eV). Harder searches on other potentials found a form over 0.05 eV lower, in the bulk or at the interface, in none of 20 random cases, and on the faces in 4 of 20. None of those tests had a compound wire or SiO2. ", "lab_check": "Too few measurements could be compared to pass or fail our segregation energies at interfaces. Against the only one, a loosely measured enthalpy at Al's interface with Al₂O₃, r²SCAN bound the guest too weakly, by 57% of the measured size.", "clean_interface": {"method": "r²SCAN", "surface_cells_of_wire_and_partner": [6, 10], "angle_between_their_shortest_lattice_vectors_deg": 24.7, "wire_strain_percent": 0, "partner_principal_strains_percent": [1.6, -0.5], "wire_thickness_A": 13.0, "partner_thickness_A": 11.1, "wire_atoms_in_a_full_layer": 24, "wire_atoms_added_at_the_interface": 0, "wires_outer_layers": [{"atoms": 24, "spacing_from_the_partners_first_layer_A": 2.37}], "pairs_across_the_interface": {"Al-N": {"shortest_A": 3.94}, "Al-Ta": {"shortest_A": 2.65, "within_3.49_A": {"pairs_per_nm2": 17.2, "mean_A": 2.93}}, "Ru-N": {"shortest_A": 3.7}, "Ru-Ta": {"shortest_A": 2.45, "within_3.79_A": {"pairs_per_nm2": 31.8, "mean_A": 3.04}}}, "work_of_separation_J_m2": 5.07, "work_of_parting_one_layer_within_the_wire_J_m2": 4.23, "found_by": "learned potentials' searches over translations and the number of the wire's formula units, with the lowest forms relaxed in r²SCAN. The orientation and termination were chosen, and the interface was kept sharp."}, "in_the_perfect_crystal": [{"form": "in place of Ru", "r²SCAN": {"site_without_the_guest": {"neighbours": "8 Al at a mean 2.58 Å and 6 Ru at a mean 2.98 Å", "Voronoi_volume_A3": 13.3}, "guest_to_neighbours_A": {"Ru": [2.63, 2.66, 2.75, 2.96, 3.02, 3.03], "Al": [2.66, 2.7, 2.73, 2.73, 2.76, 2.76, 2.79, 2.81]}, "guest_Voronoi_volume_A3": 14.3, "largest_move_of_the_host_A": 0.26, "guest_Bader_charge_e": -0.28}}], "at_the_interface": [{"form": "in place of Ru, 1.0 Å from the plane", "such_places_per_nm2": 1.32, "r²SCAN": {"site_without_the_guest": {"neighbours": "6 Al at a mean 2.67 Å, 3 Ta at a mean 2.85 Å and 4 Ru at a mean 3.01 Å", "Voronoi_volume_A3": 14.7}, "guest_to_neighbours_A": {"Ru": [2.66, 2.79, 3.02, 3.17], "Al": [2.66, 2.7, 2.75, 2.75, 2.76, 2.85], "Ta": [2.68, 2.78, 3.24]}, "guest_Voronoi_volume_A3": 15.3, "largest_move_of_the_host_A": 0.16, "guest_Bader_charge_e": -0.81, "segregation_energy_eV": 0.03}}, {"form": "in place of Ru, 3.3 Å from the plane", "such_places_per_nm2": 1.32, "r²SCAN": {"site_without_the_guest": {"neighbours": "8 Al at a mean 2.59 Å and 6 Ru at a mean 3.01 Å", "Voronoi_volume_A3": 13.4}, "guest_to_neighbours_A": {"Ru": [2.51, 2.53, 2.83, 3.02, 3.1], "Al": [2.64, 2.68, 2.73, 2.74, 2.75, 2.76, 2.8, 2.88]}, "guest_Voronoi_volume_A3": 14.3, "largest_move_of_the_host_A": 0.28, "guest_Bader_charge_e": -0.32, "segregation_energy_eV": 0.06}}, {"form": "in place of Ru, 3.3 Å from the plane", "such_places_per_nm2": 1.32, "r²SCAN": {"site_without_the_guest": {"neighbours": "8 Al at a mean 2.59 Å and 6 Ru at a mean 3.02 Å", "Voronoi_volume_A3": 13.4}, "guest_off_that_site_A": 0.31, "guest_to_neighbours_A": {"Ru": [2.52, 2.53, 2.81, 3.01, 3.13], "Al": [2.66, 2.67, 2.73, 2.74, 2.74, 2.76, 2.81, 2.88]}, "guest_Voronoi_volume_A3": 14.3, "largest_move_of_the_host_A": 0.29, "guest_Bader_charge_e": -0.32, "segregation_energy_eV": 0.08}}, {"form": "in place of Ru, 1.0 Å from the plane", "such_places_per_nm2": 1.32, "r²SCAN": {"site_without_the_guest": {"neighbours": "3 Ta at a mean 2.82 Å, 6 Al at a mean 2.66 Å and 4 Ru at a mean 3.01 Å", "Voronoi_volume_A3": 14.6}, "guest_to_neighbours_A": {"Ta": [2.63, 2.86, 3.12], "Ru": [2.65, 2.8, 3.09, 3.11], "Al": [2.69, 2.7, 2.71, 2.75, 2.76, 2.82]}, "guest_Voronoi_volume_A3": 15.2, "largest_move_of_the_host_A": 0.15, "guest_Bader_charge_e": -0.85, "segregation_energy_eV": 0.12}}, {"form": "in place of Ru, 3.4 Å from the plane", "such_places_per_nm2": 1.32, "r²SCAN": {"site_without_the_guest": {"neighbours": "8 Al at a mean 2.56 Å and 6 Ru at a mean 3.02 Å", "Voronoi_volume_A3": 13.1}, "guest_to_neighbours_A": {"Ru": [2.52, 2.55, 2.64, 3.08], "Al": [2.59, 2.66, 2.67, 2.72, 2.72, 2.75, 2.81, 2.84]}, "guest_Voronoi_volume_A3": 13.9, "largest_move_of_the_host_A": 0.3, "guest_Bader_charge_e": -0.46, "segregation_energy_eV": 0.12}}, {"form": "in place of Ru, 1.1 Å from the plane (the roomiest site)", "such_places_per_nm2": 1.32, "r²SCAN": {"site_without_the_guest": {"neighbours": "2 Ta at a mean 2.75 Å, 6 Al at a mean 2.64 Å and 4 Ru at a mean 3.07 Å", "Voronoi_volume_A3": 14.8}, "guest_to_neighbours_A": {"Al": [2.61, 2.64, 2.67, 2.72, 2.82, 2.88], "Ta": [2.62, 3.07], "Ru": [2.62, 2.72, 3.07]}, "guest_Voronoi_volume_A3": 15.3, "largest_move_of_the_host_A": 0.19, "guest_Bader_charge_e": -0.82, "segregation_energy_eV": 0.32}}, {"form": "in place of Ru, 3.3 Å from the plane (the tightest site)", "such_places_per_nm2": 1.32, "r²SCAN": {"site_without_the_guest": {"neighbours": "8 Al at a mean 2.55 Å and 6 Ru at a mean 3.03 Å", "Voronoi_volume_A3": 13.0}, "guest_to_neighbours_A": {"Ru": [2.51, 2.58, 2.75, 3.06], "Al": [2.59, 2.65, 2.65, 2.68, 2.73, 2.76, 2.77, 2.79]}, "guest_Voronoi_volume_A3": 13.9, "largest_move_of_the_host_A": 0.28, "guest_Bader_charge_e": -0.64, "segregation_energy_eV": 0.41}}], "lowest_form": {"segregation_energy_eV": {"r²SCAN": 0.03, "PBEsol": -0.11, "RPBE": -0.07}, "agreement": "In PBEsol and RPBE the interface binds the guest. In r²SCAN the value is within 0.05 eV of zero. They span 0.14 eV, or 127% of the largest."}, "cohesion": {"method": "The cell is parted between its two materials by 13 Å of vacuum, with a dipole correction, and relaxed. The change in the work of separation is the guest's energy on the faces less that in its lowest form at the interface (Rice and Wang's measure), so a positive one strengthens it and a negative one embrittles it. This is ideal brittle parting, with no plasticity, and it matters only as far as the guest gathers there. r²SCAN relaxed 4 of the potential's forms on the faces. The two materials stay joined at the cell's second interface.", "lab_check": "This sort missed its lab check, of the sign of a guest's effect on adhesion. With the guest in the lowest form that counted on either face, r²SCAN (in some cases r²SCAN+rVV10) had the right sign in 12 of 13 cases where it lowers a measured adhesion, and in 6 of 11 where it raises one (3 of 11 before we found values on oxides' faces unsound, and stopped counting them). With the guest kept on the wire's face those were 9 of 13 and 9 of 11. Most of the measurements are loose, and a bare face can be far more reactive than a real one.", "doubts": ["Some of these results are doubtful; see the notes after them."], "with_the_guest_on_the_face_of_the_wire": {"form": "in place of Ru, 1.8 Å beneath the outermost plane of the face of RuAl", "r²SCAN": {"site_without_the_guest": {"neighbours": "8 Al at a mean 2.58 Å and 6 Ru at a mean 2.98 Å", "Voronoi_volume_A3": 13.2}, "guest_off_that_site_A": 0.35, "guest_to_neighbours_A": {"Ru": [2.42, 2.42, 2.91, 2.92], "Al": [2.73, 2.73, 2.76, 2.76, 2.76, 2.76, 2.88, 2.88]}, "guest_Voronoi_volume_A3": 14.2, "largest_move_of_the_host_A": 0.48, "guest_Bader_charge_e": -0.02, "change_in_work_function_eV": -0.05, "segregation_energy_eV": -0.99}, "change_in_work_of_separation_eV_per_guest": {"r²SCAN": -1.01, "PBEsol": -0.9, "RPBE": -0.85}, "at_this_coverage": {"r²SCAN": {"J_m2": -0.11, "percent_of_the_clean_work": -2.1}}, "agreement": "The methods agree on the sign. In r²SCAN, PBEsol and RPBE it lowers the work of separation of the interface. They span 0.16 eV, or 16% of the largest."}, "with_the_guest_on_the_face_of_the_other_material": {"form": "1.9 Å beyond the outermost plane of the face of TaN, with one Ru site left empty on the other face", "r²SCAN": {"site_without_the_guest": {"neighbours": "6 Al at a mean 2.58 Å and 4 Ru at a mean 2.98 Å"}, "guest_to_neighbours_A": {"Ta": [2.56, 2.57, 2.57]}, "largest_move_of_the_host_A": 0.09, "guest_Bader_charge_e": -0.67, "change_in_work_function_eV": -0.39, "segregation_energy_eV": 0.91}, "change_in_work_of_separation_eV_per_guest": {"r²SCAN": 0.89, "PBEsol": 1.18, "RPBE": 0.78}, "at_this_coverage": {"r²SCAN": {"J_m2": 0.09, "percent_of_the_clean_work": 1.9}}, "agreement": "The methods agree on the sign. In r²SCAN, PBEsol and RPBE it raises the work of this parting, which isn't the easiest. They span 0.40 eV, or 34% of the largest."}, "notes_on_the_results": {"doubts": ["In r²SCAN, on the faces, the cell without the guest is magnetic, which may be an artefact.", "The clean RuAl parts more easily within itself, so this isn't where the joint would break, and its own atoms may also gain by staying on the other face."]}}, "structure": {"about": "The lowest form at the interface, relaxed in r²SCAN, in Å, from the guest outwards. The interface is normal to z.", "cell": [[5.965, 8.436, 0.0], [-11.931, 8.436, 0.0], [0.605, -0.431, 24.019]], "atoms": "W 0.00 0.00 0.00; Ru 2.66 -0.01 -0.03; Al -1.49 -2.17 -0.43; Ta 0.97 -0.93 2.32; Al -1.42 2.29 -0.19; Al -1.42 0.05 -2.35; Al 1.53 2.25 -0.43; Al 1.51 -2.32 -0.11; Ta -1.41 0.73 2.28; Ru -2.79 0.13 0.01; Al 1.56 0.09 -2.39; Ru 0.12 -2.04 -2.22; Ru 0.03 2.18 -2.30; Ta 1.24 2.01 2.21; Ta -1.73 -2.19 2.21; N -0.75 -0.79 3.73; N 1.94 0.47 3.72; Ru -2.93 -2.03 -2.33; Ru 3.06 -2.01 -2.18; Ru -2.82 2.21 -2.32; Ru -0.16 -4.29 -0.01; Ta 3.65 0.34 2.25; N -0.46 2.15 3.71; Ru 0.10 4.37 0.05; Ru 3.09 2.15 -2.26; Ru 0.10 0.07 -4.41; Ta -1.17 3.71 2.25; Ta 0.69 -3.88 2.28; Ta -4.14 -0.52 2.24; Ta 3.27 -2.62 2.28; Al -4.33 -2.01 -0.19; N 1.63 -2.50 3.79; Al 4.45 1.98 -0.15; Al -4.31 2.25 -0.41; Al -4.33 0.13 -2.26; N -3.16 0.86 3.71; Al -1.44 -4.16 -2.31; Al 1.59 -4.17 -2.19; Al 4.59 -1.98 -0.18; Al -1.38 -2.04 -4.41; Al 4.56 0.06 -2.19; Ta -3.88 2.39 2.21; Al -1.36 4.36 -2.25; Al 1.60 -2.03 -4.39; Al 1.59 4.27 -2.28; Al -1.39 2.18 -4.46; Ru -2.99 -4.21 0.05; Al 1.60 2.18 -4.41; Ru -2.78 4.38 0.05; Ru 3.18 -4.16 0.11; Ru -2.89 0.07 -4.40; Ta 0.92 -0.95 5.16; Ru 3.10 0.08 -4.38; N -1.04 -3.75 3.72; Ta -1.47 0.74 5.14; N -3.45 -2.07 3.70; N 2.23 3.43 3.70; Ta 1.22 2.01 5.12; Ta 1.57 4.95 2.24; Ta 3.98 3.31 2.28; Ru -5.72 0.12 0.04; N 4.29 -1.24 3.75; Ta -1.76 -2.21 5.12; Ru 0.11 -4.13 -4.35; N -2.89 3.81 3.71; Ru 0.10 4.29 -4.38; Ru 6.17 0.08 0.10; N 4.60 1.73 3.76; N -0.18 5.08 3.70; Ta 3.60 0.31 5.15; Ta -1.18 3.68 5.14; Al 1.63 -6.23 -0.20; Ta 0.62 -3.91 5.16; Al -4.30 4.34 -2.28; Al 4.61 -4.08 -2.17; Ta 5.95 -1.44 2.27; Ru -5.79 -2.01 -2.31; Al -4.37 -2.04 -4.46; Al -4.35 2.22 -4.39; Al 4.58 -2.01 -4.33; Al -1.33 6.48 -0.41; Ta -4.16 -0.54 5.13; Ru 0.09 -6.26 -2.20; Al -1.38 0.07 -6.51; Ru -5.84 2.24 -2.27; N -0.78 -0.81 6.57; Ta 3.29 -2.66 5.17; Ru -2.88 -4.15 -4.39; Al 1.60 0.08 -6.52; Al 4.59 2.19 -4.39; Ru 3.10 -4.12 -4.31; N 1.31 -5.47 3.75; Ru -2.85 4.32 -4.36; Ru 6.10 -1.98 -2.20; Ta 2.97 -5.67 2.27; Ta -3.65 5.27 2.28; Ru 0.12 -2.03 -6.53; Ta 6.25 1.61 2.27; Ta -3.88 2.40 5.13; N 1.91 0.46 6.58; N 3.94 -4.22 3.75; Ru 0.12 2.18 -6.53; N -0.47 2.15 6.57; N -5.87 -0.42 3.71; Ta -0.89 6.61 2.21; Ta -6.62 1.04 2.27; Ru -5.60 4.44 -0.02; N -5.58 2.52 3.71; Ta 3.90 3.27 5.14; N 1.60 -2.51 6.60; Ru -5.83 0.10 -4.36; Ta 1.51 4.96 5.13; Ru 3.13 -6.21 -2.21; N -3.17 0.87 6.58; Ru -2.87 -2.04 -6.53; Ru -2.86 6.46 -2.27; Ta 5.56 -4.40 2.27; Ru -2.90 2.19 -6.51; Ru 6.08 0.10 -4.32; Ru 3.10 -2.01 -6.49; Ru 3.10 2.19 -6.53; Al -7.18 2.35 -0.17; Al -7.27 0.11 -2.28; N -1.08 -3.76 6.58; N -3.46 -2.07 6.57; N 2.21 3.41 6.57; Al 1.60 -6.22 -4.33; Al 1.61 -4.12 -6.44; Al -4.22 6.58 -0.17; Al -4.38 0.07 -6.49; Al -1.38 -4.13 -6.51; N 6.92 0.00 3.74; Al -1.39 4.29 -6.48; Al -1.37 6.43 -4.39; Al 7.60 0.13 -2.18; Al 4.60 0.10 -6.45; Al 1.60 4.29 -6.49; N 4.28 -1.25 6.60; Ta 5.96 -1.41 5.16; N -2.60 6.74 3.71; Ta 0.92 -0.95 8.02; N -2.87 3.81 6.59; Ta -1.46 0.75 8.01; N 6.62 -2.98 3.74; Ta 2.98 -5.63 5.16; N 4.58 1.71 6.59; Ta -3.58 5.35 5.15; Ta 6.27 1.56 5.16; N -0.19 5.09 6.57; Ta 1.22 2.01 8.01; Ta -0.89 6.62 5.13; Ta -6.57 1.13 5.15; Ru -5.86 4.33 -4.32; Ta -1.76 -2.20 8.01; Ru -8.56 0.22 -0.02; Ru 0.09 0.07 -8.66; N 1.30 -5.48 6.60; N 3.98 -4.22 6.61; Ta 3.59 0.30 8.03; Ta 5.66 -4.37 5.16; N -5.85 -0.41 6.58; Al -7.34 2.22 -4.37; Ta 8.54 -0.18 2.27; Al -4.37 4.32 -6.40; N 3.65 -7.21 3.74; Al 4.59 -4.11 -6.42; Al -4.36 6.43 -4.37; Ta -1.17 3.70 8.03; Ta 0.60 -3.92 8.03; Al -1.45 2.17 -8.58; Ru 0.12 -6.22 -6.49; N -5.56 2.54 6.60; Ru -5.88 -2.04 -6.51; Ru -5.85 2.20 -6.48; Al -1.39 -2.06 -8.67; Al 1.63 -1.98 -8.65; Ta -4.15 -0.52 8.03; Ru -2.88 0.04 -8.61; Al 1.59 2.16 -8.67; Ta 3.28 -2.67 8.04; Ru 6.08 -2.00 -6.46; Ru 3.13 0.11 -8.62; Ta -3.86 2.42 8.03; N -0.75 -0.78 9.39; Ru 3.10 -6.22 -6.46; Ta 3.90 3.27 8.02; Ta 1.52 4.97 8.00; Ru 0.14 -4.11 -8.62; Ru -2.87 6.42 -6.48; N 6.96 0.00 6.60; Ru 0.10 4.26 -8.60; N 1.91 0.46 9.42; N -0.44 2.16 9.44; Al -7.35 0.10 -6.40; N -2.58 6.76 6.60; N 6.66 -2.96 6.60; Ru -8.84 0.11 -4.32; Al -4.43 -2.05 -8.58; N 1.56 -2.52 9.44; Al -4.39 2.16 -8.61; Al 4.65 -2.00 -8.55; Al 7.57 0.11 -6.43; Ru 3.10 -4.09 -8.55; N -3.13 0.90 9.44; Ru -2.94 4.30 -8.55; Ru -2.90 -4.15 -8.66; Al 4.61 2.24 -8.65; Ta 8.64 -0.15 5.16; Ta 5.96 -1.41 8.05; N -1.07 -3.75 9.42; N -3.42 -2.05 9.44; N 2.23 3.44 9.39; Ta 2.98 -5.63 8.05; Ta -3.57 5.35 8.04; Ta 6.26 1.55 8.04; Ru -5.93 0.08 -8.55; N 3.68 -7.18 6.60; Ta -6.56 1.13 8.04; N 4.24 -1.29 9.45; Ta -0.88 6.64 8.03; Ru 6.08 0.13 -8.55; N -2.86 3.82 9.46; N 4.54 1.70 9.44; Al 1.67 -6.22 -8.55; N -0.15 5.12 9.44; Al 1.62 0.10 -10.64; Ta 5.67 -4.36 8.06; Al -1.41 6.37 -8.61; Al -1.50 -0.10 -10.71; Ta 0.89 -0.90 10.90; Ta -1.38 0.80 10.87; N 1.26 -5.51 9.45; Ru -0.17 2.08 -10.85; N 3.96 -4.23 9.48; N -5.84 -0.39 9.46; Ru 0.18 -2.03 -10.94; Ta 1.29 2.06 10.89; Ru -5.81 4.31 -8.53; Ta -1.69 -2.16 10.89; N -5.55 2.53 9.47; Al -4.45 0.04 -10.44; Al -1.47 4.26 -10.44; Ru 3.35 -1.91 -10.80; Ta 3.57 0.25 10.92; Al -1.36 -4.12 -10.64; Ru -3.15 -2.14 -10.85; Al 1.74 -3.98 -10.66; Ru -3.00 2.11 -10.91; Al -7.34 2.24 -8.58; Al 1.48 4.12 -10.71; Al -4.35 6.45 -8.58; Ru 3.16 2.19 -10.94; Ta -1.13 3.71 10.94; Ta 0.59 -3.96 10.92; Al 4.72 0.24 -10.66; Ta 3.17 -2.71 10.92; Ta -4.12 -0.51 10.94; N 6.94 -0.01 9.48; Ta -3.81 2.40 10.92; Ta 8.65 -0.14 8.06; N -2.57 6.75 9.47; N 6.65 -2.96 9.47; Ta 3.87 3.31 10.90; Ta 1.61 5.02 10.87; Al 4.62 -4.09 -10.42; Ru -8.79 0.10 -8.53; Al -4.37 4.30 -10.66; Ru 0.36 -6.12 -10.80; N 3.67 -7.17 9.47; Ta 5.90 -1.49 10.92; Ru -5.87 2.23 -10.89; Ru -0.02 6.33 -10.91; Ta 6.16 1.51 10.92; Ta 2.92 -5.71 10.92; Ru 6.17 -1.99 -10.89; Ta -3.56 5.37 10.93; Ta -6.54 1.15 10.93; Ta -0.82 6.62 10.92; Al 7.61 0.13 -10.42; Ru 3.19 -6.21 -10.89; Al -7.35 0.09 -10.66; Ru -2.89 6.44 -10.89; Ta 5.67 -4.37 10.97; Ta 8.65 -0.15 10.97"}, "run_times": ["relaxations with the learned potential PET-MAD, which propose the guest's sites, 3 runs (128 to 284 atoms): 70 to 746 s each on 16 vCPUs (AMD EPYC, Intel Xeon).", "r²SCAN relaxation, 2 runs (128 atoms): 128 to 138 s each on 8 vCPUs (AMD EPYC).", "r²SCAN single point, with a search for lower electronic states, in the DFT code, 3 runs (128 to 284 atoms): 37 to 447 s each on one H200.", "r²SCAN single point, with a search for lower electronic states, in the DFT code (128 atoms): 376 s on 16 vCPUs (AMD EPYC).", "PBEsol stresses of the perfect crystal, for its lattice, in the DFT code (2 atoms): 5 s on 16 vCPUs (AMD EPYC).", "PBEsol single point, with a search for lower electronic states, in the DFT code (128 atoms): 122 s on 16 vCPUs (Intel Xeon).", "PBEsol single point, with a search for lower electronic states, in the DFT code, 3 runs (128 to 284 atoms): 22 to 65 s each on one H200.", "RPBE stresses of the perfect crystal, for its lattice, in the DFT code (2 atoms): 5 s on 16 vCPUs (AMD EPYC).", "RPBE single point, with a search for lower electronic states, in the DFT code (128 atoms): 283 s on 16 vCPUs (Intel Xeon).", "RPBE single point, with a search for lower electronic states, in the DFT code, 5 runs (128 to 284 atoms): 24 to 151 s each on one H100.", "r²SCAN relaxation, 2 runs (284 atoms): 19 to 44 s each on one H200.", "r²SCAN relaxation, 8 runs (284 atoms): 558 to 1,366 s each on 16 vCPUs (AMD EPYC, AMD EPYC 9755, Intel Xeon).", "r²SCAN relaxation, 6 runs (284 atoms): 30 to 51 s each on one H100.", "r²SCAN single point, with a search for lower electronic states, in the DFT code, 10 runs (284 atoms): 101 to 770 s each on one H100.", "PBEsol single point, with a search for lower electronic states, in the DFT code, 4 runs (284 atoms): 50 to 98 s each on one H100.", "RPBE single point, with a search for lower electronic states, in the DFT code, 2 runs (284 atoms): 50 to 96 s each on one H200."]}